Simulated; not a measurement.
{"series": "Knocking Hf, kicked with any ligands of its own, off hydroxylated monoclinic HfO₂(-111), with 2.3 terminal OH and 2.3 bridging OH per nm², along the normal, after a modification (added HCl)", "what_changes": "the coverage, and with it the site", "about": "These values are gathered from the members' own records, and the series may have further members that aren't given here. A pair of members is compared in the methods that have both. The methods disagree on it if two put it in opposite orders, each by more than any stated margin, and it's otherwise too close to tell if one is within that margin. Signs are counted likewise. A percentage is null where the mean size is within the margin. Agreement between methods doesn't show that they're right.", "quantities": [{"quantity": "the least kick that takes it off, in eV", "methods_and_checks": ["Molecular dynamics in r²SCAN in VASP, on few k-points, with each threshold found to within 3%. Where surfaces are compared, each has one site, chosen for its few bonds to the host, and beside a foreign atom if any is. It needn't be the easiest site. A group's atoms all get the same velocity, and the threshold for a recoil of just one of them could be quite different. A sample was searched again in other functionals. Three thresholds in r²SCAN were checked against electron-beam damage. A threshold's largest part is the energy to free an atom, which was checked by 24 elements' cohesive energies, without zero-point or spin–orbit terms. In r²SCAN those are a mean of 0.36 eV (6%) off, and the differences between elements 0.51 eV (25%), of which 94% have the right sign. The three thresholds meet the marks that were set beforehand, and those differences miss theirs, of 20%. Neither check has a surface of this sort, so it's unchecked."], "members": [{"member": "none: Hf from atom 105, with 6 bonds to O", "note": "HfO₂(OH) leaves. After a weaker kick it comes back while moving fast sideways, and might then bounce off. Its own record lists doubts.", "r²SCAN": 21.5}, {"member": "1 in the cell, or 0.8 per nm²: HfCl from atom 105, with 6 bonds to O", "note": "HfClO(OH) leaves. Its own record lists doubts.", "r²SCAN": 14.5}, {"member": "4 in the cell, or 3.1 per nm²: HfCl from atom 100, with 5 bonds to O", "note": "HfCl₂O leaves. After a weaker kick it comes back while moving fast sideways, and might then bounce off. Its own record lists doubts.", "r²SCAN": 23.0}]}, {"quantity": "the frozen removal energy, in eV", "methods_and_checks": ["In VASP, on few k-points. The energy to take the kicked atoms far away with every atom frozen, theirs and the slab's, as single points on the r²SCAN structure. The slab and the free atoms are each neutral, and each the lowest that a few starting spins led to. The other methods start from r²SCAN's electronic states, and only rVV10 has long-range dispersion. Nothing relaxes, so it's more than a desorption energy. It can't be measured."], "members": [{"member": "none: Hf from atom 105, with 6 bonds to O", "note": "Its own record lists doubts.", "r²SCAN": 24.6, "r²SCAN+rVV10": 24.93, "PBEsol": 24.55, "RPBE": 22.16, "HSE06": 24.7}, {"member": "1 in the cell, or 0.8 per nm²: HfCl from atom 105, with 6 bonds to O", "note": "Its own record lists doubts.", "r²SCAN": 21.45, "r²SCAN+rVV10": 21.89, "PBEsol": 21.14, "RPBE": 18.76, "HSE06": 21.63}, {"member": "4 in the cell, or 3.1 per nm²: HfCl from atom 100, with 5 bonds to O", "note": "Its own record lists doubts.", "r²SCAN": 20.73, "r²SCAN+rVV10": 21.22, "PBEsol": 20.64, "RPBE": 18.16, "HSE06": 20.64}], "agreement": {"margin": 0.1, "all methods": {"on_each_member's_sign": {"agree": 3, "disagree": 0}, "on_each_pair's_order": {"agree": 3, "disagree": 0}}, "r²SCAN+rVV10 against r²SCAN": {"on_each_member's_sign": {"agree": 3, "disagree": 0}, "on_each_pair's_order": {"agree": 3, "disagree": 0}, "mean_difference": 0.42, "mean_absolute_difference_as_percent_of_the_mean_size": 1.9, "mean_absolute_difference_in_changes_between_members_as_percent_of_their_mean_size": 4.1}, "PBEsol against r²SCAN": {"on_each_member's_sign": {"agree": 3, "disagree": 0}, "on_each_pair's_order": {"agree": 3, "disagree": 0}, "mean_difference": -0.15, "mean_absolute_difference_as_percent_of_the_mean_size": 0.7, "mean_absolute_difference_in_changes_between_members_as_percent_of_their_mean_size": 6.7}, "RPBE against r²SCAN": {"on_each_member's_sign": {"agree": 3, "disagree": 0}, "on_each_pair's_order": {"agree": 3, "disagree": 0}, "mean_difference": -2.57, "mean_absolute_difference_as_percent_of_the_mean_size": 11.5, "mean_absolute_difference_in_changes_between_members_as_percent_of_their_mean_size": 6.5}, "HSE06 against r²SCAN": {"on_each_member's_sign": {"agree": 3, "disagree": 0}, "on_each_pair's_order": {"agree": 3, "disagree": 0}, "mean_difference": 0.0633, "mean_absolute_difference_as_percent_of_the_mean_size": 0.6, "mean_absolute_difference_in_changes_between_members_as_percent_of_their_mean_size": 7.0}}}]}